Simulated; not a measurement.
{"formula": "Ag2GeS3", "space_group": "Cmc2_1", "property": "point defect", "of": {"defect": "Ge vacancy"}, "method": {"name": "r²SCAN supercell at one k-point, searched from several starting structures in PBEsol, corrected for its size, and set against HSE06's band edges", "program": "VASP 6.6.1, with our DFT code for the band edges and the permittivity, and pydefect 0.10.1 for the correction", "known_error": "This sort of defect wasn't checked systematically, but donors' levels deeper than 0.1 eV were 0.4 eV from measured ones on average, and anion vacancies' 0.6 eV; formation energies were 0.5 eV off for Schottky and Frenkel pairs, nearly all in halides, and a like calculation of neutral oxygen vacancies was 0.8 eV off."}, "notes": ["Charges from +2 to −4 were calculated, in a supercell of 48 atoms whose images lie 9.5 Å apart. There, at one mean-value k-point, away from Γ, VASP relaxed 51 defect structures with PBEsol, and then, with r²SCAN, the best at each charge that the defect held. A relaxation stops, often at its first step in the second functional, once it is predicted to gain under 4 meV more in the first or 8 meV in the second, and that gain is counted. One that runs out of steps may have up to 50 meV left. The size correction (after Kumagai and Oba) uses a static permittivity of 9.7 to 11.6 by axis.", "Each charge's spin was chosen at a k-point that splits degenerate levels, and in PBEsol unless another came close there, so a higher one may be the true one. Only the nearest neighbours are listed, so longer bonds may be left out.", "The remaining notes are on the crystal's structure and ground state.", "r²SCAN puts Cu's and Ag's filled d levels too high, so such a compound's gap is typically 0.6 to 1.1 eV too narrow, and can close."], "caution": "Some of these results are doubtful; see the notes after them.", "values": {"stable_charges": null, "transition_levels": null, "formation_energy_with_fermi_level_at_valence_band_top_eV": null, "formation_energy_with_fermi_level_in_mid_gap_eV": null}, "structure": {"cell": {"a": 11.814, "b": 7.04, "c": 6.451}, "sites": [["Ag", "8b", 0.1549, 0.1475, 0], ["Ge", "4a", 0, 0.3407, 0.4713], ["S", "4a", 0, 0.3592, 0.8348], ["S", "8b", 0.1565, 0.1956, 0.3889]], "relaxed_in": "r²SCAN", "starting_structure": "a calculated one from the Materials Project"}, "ground_state": {"method": "r²SCAN", "program": "our DFT code", "energy_above_hull_meV_per_atom": 5, "magnetic_order": "none"}, "notes_on_the_results": {"notes": ["The band edges are HSE06's, by our DFT code, 1.6 eV apart. Aligned by the mean electrostatic potential, HSE06's valence-band top lies 0.50 eV below r²SCAN's, and its conduction-band bottom 0.21 eV above r²SCAN's, whose gap is 0.93 eV with the supercell's settings. Unless it is said below, a deep level stays put while those edges move, so its depth changes by that edge's shift.", "The defect's levels aren't settled, since at a charge of −4 the whole cell rearranged. Started from the same rearrangement, the perfect supercell gains nothing that matters in PBEsol, so the rearrangement is the defect's own, and reaches too far for this cell.", "The study goes on without counting those runs of the defect, so none of the numbers below is settled. As the Fermi level rises through the gap, the defect's charge goes from +2 to +1, then 0, then −1, then −2. (+2/+1) lies 0.05 eV above the valence-band top and 1.59 eV below the conduction-band bottom. (+1/0) lies 0.48 eV above the valence-band top and 1.15 eV below the conduction-band bottom. (0/−1) lies 0.83 eV above the valence-band top and 0.81 eV below the conduction-band bottom. (−1/−2) lies 1.40 eV above the valence-band top and 0.24 eV below the conduction-band bottom. But one of the defect's orbitals is on the border between those that move with their band edge and those that don't, which leaves its level (+2/+1) unsettled.", "At a charge of −2, one Ag atom nearby moves 1.9 Å towards the site, and then has 4 S at 2.53 to 2.83 Å and 1 Ag at 2.95 Å, and two S have formed a bond of 2.11 Å. At a charge of −1, with one unpaired electron and 46% of the atoms' spin on two S, one Ag atom nearby moves 2.1 Å towards the site, and then has 5 S at 2.62 to 2.97 Å and 1 Ag at 2.92 Å, and two S have formed a bond of 2.04 Å. At a charge of 0, one S atom nearby moves 1.8 Å towards the site, and then has 2 S at 2.07 to 2.10 Å. At a charge of +1, with one unpaired electron and 62% of the atoms' spin on three S and one Ag, one S atom nearby moves 2.1 Å, into the empty site, and then has 2 S at 2.02 to 2.08 Å. At a charge of +2, one S atom nearby moves 2.2 Å, into the empty site, and then has 2 S at 2.00 to 2.09 Å.", "Formation energy, not settled: 1.22 eV with the Fermi level in mid-gap (0.69 eV at the valence-band top and 0.17 eV at the conduction-band bottom), under the conditions of growth that favour the defect most, with a chemical potential, counted from the element at 0 K, of −1.21 eV for Ge, in equilibrium with elemental S and solid Ag₁₀Ge₃S₁₁ (structure by analogy). Under the conditions that favour it least, it costs 1.14 eV more.", "At a charge of −1 the defect can capture a hole from the valence-band top, which frees 0.83 eV. Its luminescence isn't settled, since its levels aren't, so these numbers are only for information. The atoms then rearrange, by 34.4 amu^½ Å in mass-weighted distance, and give 0.26 eV to phonons, so the emission peaks at 0.57 eV. Of that relaxation, 0.06 eV is the correction for the cell's size, mostly for the ions' polarisation beyond it. The motion and its forces are only those within the cell. An atom moves by 1.5 Å or more, so that distance is too long if a like site lies nearer. By the forces that set off that motion, the phonons' mean energy is 16 meV, and so the Huang–Rhys factor is 17. That makes the band 0.15 eV wide at half its height in the cold, and 0.28 eV at 300 K. The two states' parabolas cross 0.31 eV up, which is the classical barrier to capture without light. Any error in HSE06's gap passes into these energies.", "At a charge of 0, −1, −2 and −4 at least one starting structure didn't settle, or rearranged the whole cell, and is left out. At a charge of −2 or above, the vacancy's holes can bond the anions around it in many ways. So further starting structures brought those anions together, or moved one towards the empty site. The most promising new structures, if any, were also relaxed in r²SCAN, and count where it finds them clearly lower. A still lower one isn't ruled out. The spin isn't settled, since with two unpaired electrons the charge of 0 lies only about 0.08 eV higher than with none. That near the valence-band top, and at so high a charge, (+2/+1) may not lie in the gap at all, given the error of the correction for the cell's size. That near the conduction-band bottom, and at so high a charge, (−1/−2) may not lie in the gap at all, given the error of the correction for the cell's size.", "These further numbers aren't settled. Another state at a charge of −4 isn't counted, since the whole cell rearranged. If it is counted, then by r²SCAN's own states, at +2, +1, 0, −1, −2, −3 and −4, the uncounted state at a charge of −4 misses being stable by 0.19 eV.", "The remaining notes are on the crystal's structure and ground state.", "The crystal lies 5 meV per atom above another structure of this formula, one from our own calculations in space group Cc."]}, "run_times": {"this_property": ["Our DFT code, r²SCAN single point (12 atoms, 36 k-points): 9 s on 4 vCPUs (AMD EPYC).", "Our DFT code, HSE06 single point with band energies (12 atoms, 64 k-points, bands at 1 k-point): 72 s on 16 vCPUs (AMD EPYC).", "Our DFT code, r²SCAN single point with band energies (12 atoms, 105 k-points, bands at 4 k-points): 18 s on 4 vCPUs (AMD EPYC).", "Our DFT code, r²SCAN DFPT Γ-point phonons, permittivity and Born charges with their ground state (12 atoms, 96 k-points, further k-points of its own for the field's response): 1.7 min on 16 vCPUs (AMD EPYC).", "pydefect, finite-size charge corrections, 56 runs: 2 to 3 s each on 4 vCPUs, summing to 2.1 min.", "Its runs, timed or not, include those on the perfect crystal, and any on an element, but not those behind its hull of competing phases."]}}